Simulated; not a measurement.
{"formula": "Li2Ni12P7", "space_group": "P-6", "property": "orbital make-up of the electronic states", "method": {"name": "r²SCAN, with Löwdin's projections of the states", "program": "our DFT code", "known_error": "In our tests on 61 crystals, our DFT code and VASP agreed within 0.05 eV on a centre and 1 point on a share nine times in ten, but another choice of orbitals often changes a share by 10 to 60% of itself, and typically moves a centre by 0.1 eV, or by 0.3 for an early metal's d and 0.7 for a metal's p."}, "notes": ["Our DFT code projects the states on free atoms' orbitals, made orthogonal by Löwdin's method, and our own script averages over energy, so counts and shares are approximate.", "A shell's centre is the mean energy of the middle 80% of its filled states, over all its element's atoms, and its marks are the means around their 10% and 90% points. Its count includes its share of the bonds, so a formally empty shell has one too.", "Energies are from the Fermi level, and states are counted down to −12 eV, or −17 for P 3p. A shell may have gaps between its marks, so its centre is a mean and needn't be a level. Weight in a distant band can pull a mark far out, and the centre too.", "Densities of states are of both spins, and are converged to about 5%, except beside narrow peaks and in dips. Those at the Fermi level are averaged over about 0.1 eV, so beside a steep edge they take in its tail.", "The rest of the states lies in shells that aren't named, such as most elements' outer s, or in no orbital, as between the atoms. Most metals' empty p shells aren't projected on, so their neighbours' counts and shares take in part of that weight."], "values": {"filled_shells": {"Ni 3d": {"electrons_per_atom": 8.8, "centre_eV": -2.7, "lower_mark_eV": -4.9, "upper_mark_eV": -1.1}, "P 3p": {"electrons_per_atom": 3.9, "centre_eV": -5.44, "lower_mark_eV": -7.5, "upper_mark_eV": -1.8}}, "states_at_the_fermi_level_per_eV_per_atom": 0.52, "mean_states_per_eV_per_atom_in_ranges_from_the_fermi_level": {"−1.5 to 0 eV": 0.6, "−0.3 to 0 eV": 0.43, "0 to 0.3 eV": 0.58, "0 to 1.5 eV": 0.44}, "shares_at_the_fermi_level_percent": {"Ni 3d": 65, "P 3p": 26, "the rest": 9}, "states_at_the_fermi_level_per_eV_per_atom_of_its_element": {"Ni 3d": 0.6, "P 3p": 0.41}}, "structure": {"cell": {"a": 8.932, "c": 3.517}, "sites": [["Li", "1a", 0, 0, 0], ["Li", "1d", "1/3", "2/3", 0.5], ["Ni", "3j", 0.1011, 0.3937, 0], ["Ni", "3j", 0.3895, 0.2151, 0], ["Ni", "3k", 0.0503, 0.7677, 0.5], ["Ni", "3k", 0.5401, 0.1138, 0.5], ["P", "1e", "2/3", "1/3", 0], ["P", "3j", 0.0847, 0.6281, 0], ["P", "3k", 0.2537, 0.0403, 0.5]], "relaxed_in": "r²SCAN", "starting_structure": "a measured one from the Crystallography Open Database"}, "ground_state": {"method": "r²SCAN", "program": "our DFT code", "energy_above_hull_meV_per_atom": 0, "magnetic_order": "none"}, "notes_on_the_results": {"notes": ["Within 1.5 eV of the Fermi level the density of states, per eV and atom and averaged over about 0.1 eV, is highest (0.95) at the lower end of that range. Within 1.5 eV of the Fermi level it is lowest (0.34) at +1.10 eV."]}, "run_times": {"this_property": ["Our DFT code, r²SCAN single point with density of states (21 atoms, 250 k-points, 1,539-point k-mesh for the density of states): 97 s on 16 vCPUs (AMD EPYC)."]}}